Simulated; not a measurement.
{"formula": "MnRuIrAl", "space_group": "F-43m", "property": "orbital make-up of the electronic states", "method": {"name": "r²SCAN, with Löwdin's projections of the states", "program": "our DFT code", "known_error": "In our tests on 61 crystals, our DFT code and VASP agreed within 0.05 eV on a centre and 1 point on a share nine times in ten, but another choice of orbitals often changes a share by 10 to 60% of itself, and typically moves a centre by 0.1 eV, or by 0.3 for an early metal's d and 0.7 for a metal's p."}, "notes": ["Our DFT code projects the states on free atoms' orbitals, made orthogonal by Löwdin's method, and our own script averages over energy, so counts and shares are approximate.", "A shell's centre is the mean energy of the middle 80% of its filled states, over all its element's atoms, and its marks are the means around their 10% and 90% points. Its count includes its share of the bonds, so a formally empty shell has one too.", "Energies are from the Fermi level, and states are counted down to −12 eV, or −17 for Al 3p. A shell may have gaps between its marks, so its centre is a mean and needn't be a level. Weight in a distant band can pull a mark far out, and the centre too.", "Densities of states are of both spins, and are converged to about 5%, except beside narrow peaks and in dips. Those at the Fermi level are averaged over about 0.1 eV, so beside a steep edge they take in its tail.", "The rest of the states lies in shells that aren't named, such as most elements' outer s, or in no orbital, as between the atoms. Most metals' empty p shells aren't projected on, so their neighbours' counts and shares take in part of that weight.", "These states are calculated without spin–orbit coupling, which would split Ir 5d.", "The remaining notes are on the crystal's structure and ground state.", "r²SCAN can give a metal moments that are too large, or that the real one lacks, and can choose the wrong order."], "structure": {"cell": {"a": 5.988}, "sites": [["Mn", "4a", 0, 0, 0], ["Ru", "4c", 0.25, 0.25, 0.25], ["Ir", "4d", 0.75, 0.75, 0.75], ["Al", "4b", 0.5, 0.5, 0.5]], "relaxed_in": "r²SCAN", "starting_structure": "a calculated one from the Alexandria database"}, "values": {"filled_shells": {"Mn 3d": {"electrons_per_atom": 5.5, "centre_eV": -2.91, "lower_mark_eV": -5.1, "upper_mark_eV": -1.1}, "Ru 4d": {"electrons_per_atom": 7.5, "centre_eV": -2.58, "lower_mark_eV": -5.2, "upper_mark_eV": -0.8}, "Ir 5d": {"electrons_per_atom": 8.1, "centre_eV": -3.35, "lower_mark_eV": -5.4, "upper_mark_eV": -1.2}, "Al 3p": {"electrons_per_atom": 2.3, "centre_eV": -4.04, "lower_mark_eV": -6.8, "upper_mark_eV": -1.3}}, "states_at_the_fermi_level_per_eV_per_atom": 0.49, "mean_states_per_eV_per_atom_in_ranges_from_the_fermi_level": {"−1.5 to 0 eV": 0.76, "−0.3 to 0 eV": 0.49, "0 to 0.3 eV": 0.44, "0 to 1.5 eV": 0.39}, "shares_at_the_fermi_level_percent": {"Ru 4d": 39, "Mn 3d": 26, "Ir 5d": 24, "Al 3p": 5, "the rest": 6}, "states_at_the_fermi_level_per_eV_per_atom_of_its_element": {"Mn 3d": 0.51, "Ru 4d": 0.77, "Ir 5d": 0.46, "Al 3p": 0.098}}, "ground_state": {"method": "r²SCAN", "program": "our DFT code", "energy_above_hull_meV_per_atom": 0, "magnetic_order": "antiferromagnetic"}, "notes_on_the_results": {"notes": ["Within 1.5 eV of the Fermi level the density of states, per eV and atom and averaged over about 0.1 eV, is highest (1.70) at the lower end of that range. Within 1.5 eV of the Fermi level it is lowest (0.28) at +1.00 eV."]}, "run_times": {"this_property": ["Our DFT code, r²SCAN single point with density of states (8 atoms, 10×10×10 k-mesh, 18×18×18 k-mesh for the density of states, spin-polarised): 69 s on 16 vCPUs (AMD EPYC)."]}}